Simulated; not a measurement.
{"fragment": "CH2CH2NH2", "formula": "C2H6N", "face": "CoSi₂(110)", "about": "Part of a network of reactions for the thermal atomic layer deposition of CoSi2 on itself. The slab was cut from the crystal at rev-vdW-DF2's lattice (a = 5.349 Å), and is 7.6 Å thick, with its lowest 60% of atoms held and Co and Si outermost. In rev-vdW-DF2 its surface energy is 16% above that of the lowest face that was tried, (111), at chemical potentials midway between those of the film's equilibria with its two neighbouring solids. In rev-vdW-DF2's tests of this slab with Cl, CO and an adatom, a finer k-mesh than the energies' moved an energy of adsorption by up to 0.03 eV (1.8%), a wider cell (where the site was the same) by 0.02 eV (1.3%), and more held layers by 0.03 eV (1.8%), where the percentages are of those energies' mean size.", "method": "Plane-wave PAW DFT. rev-vdW-DF2 made the structures and vibrations, from starts that learned potentials proposed, and r²SCAN+rVV10, optB88-vdW and RPBE are single points on those structures. optB88-vdW is close kin to rev-vdW-DF2, so their agreement shows little, and RPBE has no dispersion, so it binds large fragments too weakly. A star marks what is adsorbed. Each fragment is alone in its cell on a clean face, where a film that grows is crowded and rough. Energies are electronic, with no zero-point energy unless they say so. The slab is Co30Si60, with its lowest 54 atoms held, in a cell of 1.21 nm² by 25 Å, with a dipole correction. Its k-mesh is 2×2 shifted for structures and 3×3 shifted for energies, which are extrapolated from a Gaussian smearing of 0.2 eV. Each energy had a search for lower electronic states. rev-vdW-DF2's also tested for a magnet, and the other methods have spin only where it found one. Free molecules and solids were relaxed in rev-vdW-DF2 too, in cells and meshes of their own, and each method has one cutoff for them and the slab. Atoms count as bonded within 1.22 times the sum of their covalent radii plus 0.1 Å, and hollows of different stacking aren't told apart. Wavenumbers are with the slab held still, so by the reduced mass the stretch of a bond to one of its atoms is too low, by up to about half where that atom is much the lighter.", "search": "The learned potential PET-MAD relaxed 112 starts, which were made by docking it at random sites. It then tried 64 changes to the lowest. Another learned potential relaxed 144 more starts. DFT relaxed 4 of the proposed structures.", "known_errors": ["Against 9 binding energies of H, O and small molecules on Ru, Rh and Ir, derived from measurements, the mean absolute error was 0.33 eV (29% of the mean size) in rev-vdW-DF2, 0.49 (43%) in r²SCAN+rVV10, 0.33 (29%) in optB88-vdW and 0.29 (25%) in RPBE. In rev-vdW-DF2, all of them were too strong. RPBE's error is mostly that of NH₃ and two alkanes, which it binds too weakly or not at all. In rev-vdW-DF2, 7 differences between them of over 0.2 eV (0.61 on average) were 25% off, and 100% had the right sign. So rev-vdW-DF2 missed our pass mark (0.2 eV and 25%, with differences under 50% off and 85% right in sign). Trends between faces are barely tested. No measured case had a halogen, a precursor or a large ligand, or was on Mo or a compound.", "A random 75 early fragments were searched again, about three times as hard and from another seed. In rev-vdW-DF2 that found a state over 0.1 eV lower (3% of a mean formation energy) in 6 of them, by at most 0.8 eV. The larger ones among them had had about 50 to 65 starts on PET-MAD, where later ones have 112."], "first_starts_that_became_something_else_on_PET-MAD": {"C2H4* + NH2*": 3, "CH2CHNH2* + H*": 1}, "formation_energy_eV": {"reaction": "2 CH4(g) + NH3(g) → CH2CH2NH2* + 2.5 H2(g)", "rev-vdW-DF2": 0.57, "r²SCAN+rVV10": 0.6, "optB88-vdW": 0.53, "RPBE": 1.68, "range": "1.15 eV, 136% of their mean size (0.07 eV without RPBE)", "signs": "agree"}, "in_rev-vdW-DF2": {"bonded": "C to 1 Si; N to 1 Co", "bonds_to_the_slab_Å": {"C1–Si(s)": [1.95], "N7–Co(s)": [2.07]}, "own_bonds_Å": {"C1–H2": 1.1, "C1–H3": 1.1, "C1–C4": 1.52, "C4–H5": 1.1, "C4–H6": 1.1, "C4–N7": 1.49, "N7–H8": 1.02, "N7–H9": 1.03}, "bader_charge_e": -0.49, "bader_charges_e": {"C1": -0.61, "H2": 0.0, "H3": 0.02, "C4": 0.31, "H5": 0.02, "H6": 0.01, "N7": -0.98, "H8": 0.37, "H9": 0.36}, "work_function_eV": {"clean": 5.09, "with_it": 4.21}, "d_band_centre_of_the_bonded_atoms_when_clean_eV": -1.17, "largest_move_of_a_slab_atom_Å": 0.22, "poses_and_their_eV_above_it_on_the_structures_mesh": [["C to 1 Si; N to 1 Co", 0.0], ["C to 1 Si; N to 1 Co", 0.04], ["C to 1 Si; N to 1 Si", 0.35]], "structure_Å": "C1 0.00 0.00 1.92; H2 -1.01 0.44 2.01; H3 -0.05 -1.04 2.29; C4 0.99 0.81 2.74; H5 2.00 0.38 2.66; H6 0.71 0.84 3.81; N7 1.06 2.20 2.20; H8 1.87 2.69 2.59; H9 0.23 2.73 2.50; Si(s) 0.56 0.01 0.06; Co(s) 1.13 2.36 0.14"}, "run_times": ["a search for a fragment's poses with the learned potential PET-MAD (99 atoms): 725 s on 16 vCPUs (AMD EPYC).", "relaxations with a learned potential, and not DFT (99 atoms): 23 s on one shared H100.", "rev-vdW-DF2 relaxation of a slab, 5 runs (90 to 99 atoms): 25 to 427 s each on 16 vCPUs (AMD EPYC, Intel Xeon).", "rev-vdW-DF2 single point on a slab, with a search for lower electronic states, 3 runs (90 to 99 atoms): 59 to 470 s each on 16 vCPUs (AMD EPYC, Intel Xeon).", "r²SCAN+rVV10 single point on a slab, with a search for lower electronic states, 2 runs (90 to 99 atoms): 126 to 132 s each on 16 vCPUs (AMD EPYC).", "optB88-vdW single point on a slab, with a search for lower electronic states, 2 runs (90 to 99 atoms): 87 to 154 s each on 16 vCPUs (Intel Xeon).", "RPBE single point on a slab, with a search for lower electronic states, 2 runs (90 to 99 atoms): 31 to 38 s each on 16 vCPUs (AMD EPYC).", "rev-vdW-DF2 force constants of an adsorbate by finite differences in the DFT code, 2 runs (99 atoms): 380 to 1,125 s each on 16 vCPUs (AMD EPYC, Intel Xeon)."]}